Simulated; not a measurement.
{"formula": "Ba4Ga4SnSe12", "space_group": "P-42_1c", "property": "relaxed structure and ground state", "method": {"name": "vdW-DF3-opt2", "program": "VASP 6.6.1", "in_general": "The crystal is relaxed with density functional theory in VASP, a plane-wave PAW code, using vdW-DF3-opt2, a nonlocal van der Waals functional, with spin. DFT starts from a learned potential's guess (PET-MAD or PET-OMat) where that lies near the starting structure, and from the starting structure too where the guess goes far. A few collinear magnetic orders are tried wherever a moment survives, and the relaxation keeps the starting symmetry unless such an order lowers it. All this is at 0 K, for perfectly ordered crystals, without zero-point energy, spin–orbit coupling or a Hubbard U. VASP gives the energies, forces and stresses, and our own optimiser moves the atoms and the cell, with the stress corrected for the finite cutoff."}, "structure": {"cell": {"a": 13.69, "c": 6.46}, "sites": [["Ba", "8e", 0.0197, 0.3069, 0.4518], ["Ga", "8e", 0.1431, 0.7562, 0.9461], ["Sn", "2a", 0, 0, 0], ["Se", "8e", 0.0128, 0.6407, 0.9546], ["Se", "8e", 0.0916, 0.8947, 0.7329], ["Se", "8e", 0.1945, 0.7963, 0.2969]], "relaxed_in": "vdW-DF3-opt2", "starting_structure": "a measured one from the Crystallography Open Database", "before_relaxation": {"space_group": "P-42_1c", "cell": {"a": 13.607, "c": 6.509}, "sites": [["Ba", "8e", 0.0213, 0.3015, 0.4539], ["Ga", "8e", 0.1412, 0.7594, 0.9468], ["Sn", "2a", 0, 0, 0], ["Se", "8e", 0.0125, 0.6402, 0.9571], ["Se", "8e", 0.0877, 0.899, 0.7508], ["Se", "8e", 0.1962, 0.793, 0.2931]]}}, "values": {"volume_Å3_per_atom": 28.83, "density_g_per_cm3": 5.2, "formation_energy_eV_per_atom": -1.195, "band_gap_eV": 1.26, "least_direct_gap_eV": 1.26, "magnetic_order": "none"}, "measured": ["Measured at 153 K: a = 13.607 Å and c = 6.509 Å (Yin et al., Dalton Transactions, 2014; COD 7033349). The relaxed volume is 0.5% larger. In the measured cell, the relaxed fractional coordinates put every atom within 0.15 Å of its measured place. One Sn atom's 4 nearest Se in the measured crystal lie at a mean of 2.44 Å, and in the relaxed one the same atoms lie at a mean of 2.57 Å. Either the calculation or the measurement may be at fault, since published coordinates are often much less sure than the cell."], "notes_on_the_results": {"notes": ["Relaxed Ba₄Ga₄SnSe₁₂: space group P-42_1c, 42 atoms in the primitive cell, 28.83 Å³ per atom, 5.20 g/cm³", "Neighbours: Ba has 9 Se (8 at 3.27 to 3.64 and 1 at 4.23 Å) and 3 Ga (1 at 3.84, 1 at 3.99 and 1 at 4.05 Å) [1 more Se at 4.87 Å]. Ga has 4 Se at 2.38 to 2.46 Å [GaSe₄ tetrahedron, angles 101 to 116°]. Sn has 4 Se at 2.57 Å [SnSe₄ tetrahedron, angles 96 to 117°]. Se1 has 1 Ga at 2.38 Å and 4 Ba at 3.27 to 3.36 Å. Se2 has 1 Ga at 2.45 Å, 1 Sn at 2.57 Å (Ga–Se–Sn 101°) and 2 Ba at 3.39 and 3.64 Å. Se3 has 2 Ga at 2.44 and 2.46 Å (106° apart) and 3 Ba (1 at 3.37, 1 at 3.41 and 1 at 4.23 Å). The shortest Ga–Sn distance is 3.89 Å and Ga–Ga 3.90 Å.", "Formation energy: −1.195 eV per atom, from bcc Ba (space group Im-3m), α-Ga (space group Cmce), white Sn (space group I4_1/amd; vdW-DF3-opt2 puts this form 13 meV per atom lower than grey Sn) and trigonal Se (space group P3_121).", "Magnetism: no moments survive from a start with parallel spins.", "Band gap (vdW-DF3-opt2): 1.26 eV, direct, at Γ."]}, "run_times": {"this_calculation": ["The learned potential PET-MAD, first guess at the structure, which DFT may not use (42 atoms): 18 s on 4 vCPUs (AMD EPYC).", "VASP, vdW-DF3-opt2 single point, 2 runs (42 atoms): 5.2 min (4 k-points, spin-polarised, light settings) and 8.1 min (24 k-points) on 32 vCPUs.", "The learned potential PET-OMat, finite-difference Hessian to precondition DFT's relaxation (42 atoms): 10 s on 4 vCPUs (Intel Xeon).", "VASP, vdW-DF3-opt2 relaxation (42 atoms, 4 k-points, 4 steps): 11 min on 32 vCPUs (AMD EPYC).", "VASP, vdW-DF3-opt2 single point with band energies (42 atoms, 8 k-points, bands at 51 k-points): 34 min on 32 vCPUs (AMD EPYC).", "Together these used 31 vCPU-hours."]}}